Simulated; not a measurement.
{"formula": "VNi3Pt4", "space_group": "I4/mmm", "property": "magnetic moments under pressure", "method": {"name": "r²SCAN, from cells of slightly less and more volume with the shape and atoms relaxed, at 0 K", "program": "dft", "known_error": "In our tests of r²SCAN on three strongly magnetic metals, the net moment's fall with pressure was within 12% of the measured one in two of them, but three times too small in YFe₂, and in 29 crystals whose d ln m/d ln V was 1 or more, another meta-GGA found no magnetic order in half, and typically differed by a factor of two in the rest."}, "notes": ["The values leave out spin–orbit coupling.", "The remaining notes are on the crystal's structure and ground state.", "r²SCAN can give a metal moments that are too large, or that the real one lacks, and can choose the wrong order."], "caution": "Some of these results are doubtful; see the notes after them.", "structure": {"cell": {"a": 3.83, "c": 14.512}, "sites": [["V", "2a", 0, 0, 0], ["Ni", "2b", 0, 0, 0.5], ["Ni", "4e", 0, 0, 0.2526], ["Pt", "8g", 0, 0.5, 0.1239]], "relaxed_in": "r²SCAN", "starting_structure": "a calculated one from the Alexandria database"}, "values": {"log_moment_slope_with_log_volume": 5.02, "hydrostatic_bulk_modulus_GPa": 226}, "ground_state": {"method": "r²SCAN", "program": "dft", "energy_above_hull_meV_per_atom": 20, "magnetic_order": "ferrimagnetic", "kind_of_order_is_decided_in_this_method": false}, "notes_on_the_results": {"notes": ["With 2% less and more volume (steps of 0.02 in ln V), and the shape and atoms relaxed, in the same magnetic order, the pressure changes by +4.78 and −4.27 GPa, which is a bulk modulus of 226 GPa. Each 1% of volume changes a by 0.29% and c by 0.42%.", "The integral of the spin density's size, which is 0.55 μB per atom, changes by −10.14% when squeezed and by +9.95% when stretched, so d ln m/d ln V is 5.02. The net moment changes by −0.040 and +0.007 μB per formula unit.", "Its elastic constants didn't settle whether the structure is mechanically stable, and these results are for it with its symmetry kept.", "The remaining notes are on the crystal's structure and ground state.", "The magnetic order is undecided, since the lowest states are too close to rank with confidence."]}, "run_times": {"this_property": ["r²SCAN relaxation in a fixed cell, 7 runs (8 atoms, 800 k-points, spin-polarised): from 16 s (1 step) to 29 s (3 steps) on 16 vCPUs (AMD EPYC), summing to 2.5 min."]}}